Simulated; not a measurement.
{"formula": "ScMgPdGa", "space_group": "F-43m", "property": "relaxed structure and formation energy", "method": {"name": "r²SCAN", "program": "dft", "known_error": "On alloys and other crystals with few anions or none in our tests, it missed measured formation enthalpies by 0.05 eV per atom and volumes by 1.5% on average. Its competing phases and elements may have used any of our builds. Put on one zero, their energies agreed within 0.13 meV per atom in nine of ten, but about one magnetic run in fifty ended in another state."}, "notes": ["A learned potential took the relaxation's first steps, and DFT finished it. No distortion of lower symmetry was looked for, except any that an order of spins or orbitals brings, so the crystal may be unstable against one.", "The hull is built from a list of measured and predicted phases of these elements, in the same method. Most of those were relaxed by a learned potential and then loosely by DFT, which in a few left the potential's cell as it was.", "In our tests the cohesive energies of 22 transition metals missed by 0.4 eV per atom on average, and a compound carries its elements' errors in proportion.", "The states at the Fermi level are averaged over about 0.1 eV.", "The formation energy is relative to hcp Sc (ferromagnetic in r²SCAN, unlike the real metal; the moments lower that metal by about 40 meV per Sc atom), hcp Mg, fcc Pd (ferromagnetic in r²SCAN, unlike the real metal; the moments lower that metal by about 10 meV per Pd atom) and α-Ga.", "Our list of phases has no other structure of this formula, so none was compared."], "values": {"formation_energy_eV_per_atom": -0.661, "energy_above_hull_meV_per_atom": 45, "cohesive_energy_eV_per_atom": 3.83, "band_gap_eV": 0.0, "states_at_fermi_level_per_eV_per_atom": 0.51, "unenhanced_sommerfeld_coefficient_mJ_per_K2_per_mol_of_atoms": 1.2, "density_g_per_cm3": 5.85, "volume_Å3_per_atom": 17.4, "magnetic_order": "none", "dimensions_of_bonding": 3, "is_polar": false, "nearest_neighbours_Å": {"Mg–Pd": 2.83, "Sc–Ga": 2.83, "Sc–Pd": 2.83}, "neighbours": {"Sc": "4 Pd at 2.83 Å, 4 Ga at 2.83 Å and 6 Mg at 3.26 Å", "Mg": "4 Pd at 2.83 Å, 4 Ga at 2.83 Å and 6 Sc at 3.26 Å", "Pd": "4 Mg at 2.83 Å, 4 Sc at 2.83 Å and 6 Ga at 3.26 Å", "Ga": "4 Sc at 2.83 Å, 4 Mg at 2.83 Å and 6 Pd at 3.26 Å"}, "lowest_mixture_of_other_formulas": [{"formula": "Mg2Pd", "space_group": "Fd-3m", "share_of_atoms": 0.281, "formation_energy_eV_per_atom": -0.528, "structure_is_from": "the Materials Project"}, {"formula": "Sc3PdGa5", "space_group": "P-62m", "share_of_atoms": 0.281, "formation_energy_eV_per_atom": -0.79, "structure_is_by_analogy": true}, {"formula": "ScMgPd2", "space_group": "Fm-3m", "share_of_atoms": 0.25, "formation_energy_eV_per_atom": -0.831, "structure_is_from": "the Materials Project"}, {"formula": "ScGa", "space_group": "Cmcm", "share_of_atoms": 0.188, "formation_energy_eV_per_atom": -0.683, "structure_is_from": "the Materials Project"}], "energy_above_that_mixture_meV_per_atom": 45}, "structure": {"cell": {"a": 6.53}, "sites": [["Sc", "4a", 0, 0, 0], ["Mg", "4b", 0.5, 0.5, 0.5], ["Pd", "4c", 0.25, 0.25, 0.25], ["Ga", "4d", 0.75, 0.75, 0.75]], "relaxed_in": "r²SCAN", "before_relaxation": {"source": "a calculated one from the Alexandria database", "space_group": "F-43m", "cell": {"a": 6.567}, "sites": [["Sc", "4a", 0, 0, 0], ["Mg", "4b", 0.5, 0.5, 0.5], ["Pd", "4c", 0.25, 0.25, 0.25], ["Ga", "4d", 0.75, 0.75, 0.75]]}}, "notes_on_the_results": {"notes": ["No lower state came from starting with parallel or opposed spins."]}, "run_times": {"relaxation_and_ground_state": ["The learned potential PET-MAD, first guess at the structure, which DFT may not use (4 atoms): 16 s on 4 vCPUs (AMD EPYC).", "r²SCAN single point, 7 runs: from 5 s (4 atoms, 5×5×5 k-mesh, spin-polarised) to 16 s (8 atoms, 256 k-points, spin-polarised, light settings) on 4 vCPUs (AMD EPYC), summing to 62 s.", "r²SCAN relaxation, 2 runs (4 atoms): 6 s (8×8×8 k-mesh, 5 steps) and 17 s (15×15×15 k-mesh, 4 steps) on 4 vCPUs (AMD EPYC).", "r²SCAN single point with band energies (4 atoms, 9×9×9 k-mesh, bands at 108 k-points): 8 s on 4 vCPUs (AMD EPYC).", "Together these used 7.3 vCPU-minutes."]}}